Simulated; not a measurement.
{"property": "capture of carriers at a defect's level", "host": "monoclinic HfO₂", "formula": "HfO2", "space_group": "P2_1/c", "defect": "Mg on a site of Hf next to S on a site of O", "symbol": "Mg_Hf–S_O", "level": "(+3/+2)", "lies_on": "site 2 of O's 2 kinds (3 Hf at a mean 2.08 Å in the crystal)", "series": ["Capture at the levels of Mg_Hf–S_O in monoclinic HfO₂", "Capture at the (+3/+2) level of Mg_Hf in monoclinic HfO₂, alone and with a neighbouring defect", "Capture at the (+3/+2) level of S_O in monoclinic HfO₂, alone and with a neighbouring defect"], "method": "Every value is calculated by DFT, and not measured, in our plane-wave PAW DFT code. Each is under its method's name: the screened hybrid HSE06; DD-r²SCAN, which is r²SCAN with a share of 1/ε∞ = 0.22 of unscreened exact exchange; the middle-range hybrid HISS; or plain r²SCAN, whose gap is too narrow. The cell has 144 sites, on r²SCAN's lattice, with one mean-value k-point and smooth cutoffs centred on 510 eV (HSE06 and HISS) and 540 eV (DD-r²SCAN and r²SCAN). Each charge's start came from a search of many sites, shapes and spins in r²SCAN and HSE06, on an earlier build. HSE06 relaxed those starts. To find two states that a downhill path joins, one charge's structure is then given the other charge and relaxed. Each method relaxed both states at those spins, and followed each along the line through the minima, with closed shells kept unpolarised. Lower electronic states were searched for at both minima's structures, and not at the other points. The points take a looser SCF tolerance than the default, which moved a test's energy by under 0.2 meV. Where the carrier leaves its orbital on the defect, the difference of the two curves is extended as a straight line. Levels have Kumagai and Oba's correction (Phys. Rev. B 89, 195205), and count from that method's own band edges. The ions beyond the cell are added, as a second vibration that a point charge displaces, to the relaxation energies, Huang–Rhys factors, light, barriers and cross-sections. Cross-sections follow Alkauskas, Yan and Van de Walle (Phys. Rev. B 90, 075202), on each method's anharmonic curves. All take HSE06's electron–phonon coupling with the bands within 26 meV of the edge, uncorrected for the cell's charge, and a point charge's Sommerfeld factor at HSE06's harmonic mean mass. That analysis is by our own code. There is no spin–orbit coupling, dispersion term, vibrational entropy or narrowing of the gap by vibrations.", "lab_check": {"result": "This kind missed most of the marks that were set before it was compared with measurements. Only its levels passed. The figures are HSE06's, mostly for Si, Ge and GaN, and no gate oxide or silicon nitride was checked.", "levels": "Passed in HSE06 and DD-r²SCAN, and missed in the other two. 55 of 57 were found, and missed by 0.13 eV on average (10% of the gap), and by up to 0.67. DD-r²SCAN's missed by 0.13, HISS's by 0.18 and r²SCAN's by 0.28. Differences within a host missed by 0.14 eV, which is 90% of their mean size, though those over 0.2 eV had the right sign in 93% of pairs. The only three in oxides (Ga₂O₃ and ZnO) were all about 0.4 eV too shallow (34 to 71% of their depth). HSE06's gaps of GaN and AlN are 8% too narrow, and the other hybrids' 5 to 16% too wide. Oxides' gaps may be further off.", "relaxation_energies": "Missed. 20 were too large by 0.17 eV on average (53% of the measured mean), as an offset and not a factor, and the other hybrids' were larger still. In GaN about 0.07 eV of that comes from how the measured ones are defined. Changes within a host were good to 28%, and those over 0.1 eV had the right sign in 96% of pairs. Ten phonon energies were 37% too low, largely as they leave out the ions beyond the cell.", "light": "Missed. All 16 energies were too low, by 0.45 eV on average (17%; DD-r²SCAN's missed by 12% and HISS's by 11%) and by up to 1.3 in ZnO, though changes over 0.2 eV within a host all had the right sign. Ten widths in GaN were within 11% on average, but their order was unreliable.", "cross_sections": "Missed badly. 30 of 44 got a value. The 16 that release under three times their relaxation energy were off by a median factor of 10, and by up to 10⁵. The other 14 were off by a median factor of about 6,000, and by up to 10¹⁰ or more, nearly all too low, as were all 7 at attractive centres.", "barriers": "Missed. The cross-sections' own had a value for only 11, which missed by 0.02 eV on average, or as much as their size. Of the 16 classical barriers on the curves, 8 were under 0.1 eV, and the rest were 0.12 to 2.3 eV. So a high barrier or a small cross-section here doesn't show that the real capture is slow."}, "known_error": "A random sample, of 69 levels of 25 defects, was repeated in HSE06 in a cell about twice as large, at one k-point. In gaps over 2 eV the levels moved by 0.3% of the gap on average, the relaxation energies by 1.5% of their mean and the barriers by 5% of theirs. In narrower gaps those were 1.3%, 7% and 27%, the last mostly in a few cases. Cross-sections typically moved under twofold, but at worst by over 10⁵ (in Ge). By the later, fuller set of those repeats, about one in nine distances between the minima, and one in seven Huang–Rhys factors, moved by 10% or more. Searching 26 crossings in all coordinates changed their barriers by about 20% of their mean, and lowered 5 by over 0.1 eV. In a small cell, VASP's HSE06 repeated 172 sums of the two relaxation energies to 0.3% of their mean in the wider gaps, and to 0.5% in the narrower. In one more it ended in another electronic state, and was 55% higher. A barrier that rests on an extended curve is rough. Searching 61 defects again, with three times the random moves, found a lower state at 7 of their 183 stable charges (4%).", "definitions": "Q is the mass-weighted distance along the straight line from the higher charge's minimum (x = 0) to the lower's (x = 1). A charge's relaxation energy is its energy at the other's structure above its own minimum. Its phonon energy is from the cell's curvature along Q about that minimum, and its Huang–Rhys factor counts the phonons in its relaxation. A barrier on the curves is the least classical energy at which the two states meet, with the carrier at its band's edge. Tunnelling or a crossing off the line can make a real activation energy far lower, and a repulsive centre's field adds to it. Marcus's is (released − λ)²/4λ, for the mean relaxation energy λ, where the two are within twofold. A capture is inverted if it releases more than the final charge's relaxation energy. Light's energies are vertical ones, between the level and that band's edge. They're given where they lie in the gap and both charges keep the carrier on the defect, and don't show that it glows. A width is at half height, for a Gaussian. It takes one vibration along the line for all those in the cell, and so is narrower than they would give wherever soft and stiff ones both take part. A cross-section is for direct capture by many phonons alone, into one final structure, and is the coefficient over √(3kT/m), with the density-of-states mass. It leaves out capture through excited or hydrogen-like states, other vibrations, Auger capture and light, so a real one can be far larger. The carrier is taken to be in its band, though many oxides trap holes by themselves. A host's atom between the sites, with an empty site beside it, has sometimes just swung aside by about 1 Å, with its bonds whole. A small v is a vacancy.", "notes_with_values_in_HSE06_unless_they_name_another_method": ["In this host HSE06 traps a hole with no defect, about 0.11 eV from its band's edge. So a defect binds one only by as much as its level is deeper than that.", "Some of these results are doubtful; see the notes after them."], "band_gap_eV": {"HSE06": 5.72, "DD-r²SCAN": 6.58, "HISS": 6.58, "r²SCAN": 4.59}, "level_above_valence_band_eV": {"HSE06": 0.58, "DD-r²SCAN": 1.02, "HISS": 1.04, "r²SCAN": -0.04}, "distance_between_the_minima_u½Å": {"HSE06": 2.37, "DD-r²SCAN": 2.39, "HISS": 2.45, "r²SCAN": 2.12}, "longest_move_of_an_atom_Å": {"HSE06": 0.16, "DD-r²SCAN": 0.15, "HISS": 0.17, "r²SCAN": 0.14}, "part_of_each_relaxation_energy_from_ions_beyond_the_cell_eV": 0.28, "states": [{"charge": 3, "net_spin_μB": 1, "structure_in_HSE06": "One Mg lies between the sites, with 5 O at 1.92 to 2.06 Å, 1 S at 2.47 Å and 2 Hf at 2.72 to 2.81 Å. One S lies between the sites, with 2 O at 1.49 to 1.52 Å, 1 Mg at 2.47 Å and 2 Hf at 2.80 to 3.30 Å. A 7-fold site of Hf is empty, 1.42 Å from the Mg and 1.05 Å from the S. A 3-fold site of O is empty, 3.29 Å from the Mg and 1.46 Å from the S. The two empty sites are 2.05 Å apart. Those two atoms are 2.47 Å apart.", "relaxation_is_a_rough_one_from_an_extended_curve_in": "r²SCAN", "relaxation_energy_eV": {"HSE06": 1.01, "DD-r²SCAN": 1.08, "HISS": 1.19, "r²SCAN": 0.8}, "phonon_energy_meV": {"HSE06": 34, "DD-r²SCAN": 35, "HISS": 36, "r²SCAN": 32}, "Huang_Rhys_factor": {"HSE06": 24.0, "DD-r²SCAN": 26.0, "HISS": 28.0, "r²SCAN": 19.0}}, {"charge": 2, "net_spin_μB": 0, "structure_in_HSE06": "One Mg lies between the sites, with 5 O at 1.94 to 2.18 Å, 1 S at 2.34 Å and 2 Hf at 2.75 to 2.84 Å. One S lies between the sites, with 2 O at 1.56 to 1.60 Å, 1 Mg at 2.34 Å and 2 Hf at 2.64 to 3.30 Å. A 7-fold site of Hf is empty, 1.27 Å from the Mg and 1.07 Å from the S. A 3-fold site of O is empty, 3.14 Å from the Mg and 1.41 Å from the S. The two empty sites are 2.05 Å apart. Those two atoms are 2.34 Å apart.", "relaxation_energy_eV": {"HSE06": 1.15, "DD-r²SCAN": 1.2, "HISS": 1.27, "r²SCAN": 0.98}, "phonon_energy_meV": {"HSE06": 36, "DD-r²SCAN": 37, "HISS": 38, "r²SCAN": 36}, "Huang_Rhys_factor": {"HSE06": 27.0, "DD-r²SCAN": 28.0, "HISS": 30.0, "r²SCAN": 23.0}}], "electron_capture": {"reaction": "Mg_Hf–S_O(+3) + e⁻ → Mg_Hf–S_O(+2)", "centre": "attractive", "energy_released_eV": {"HSE06": 5.14, "DD-r²SCAN": 5.56, "HISS": 5.54, "r²SCAN": 4.63}, "barrier_on_the_curves_eV": {"HSE06": "over 2.5", "DD-r²SCAN": "over 2.5", "HISS": "over 2.5", "r²SCAN": "over 2.5"}, "Marcus's_barrier_eV": {"HSE06": "over 2.5", "DD-r²SCAN": "over 2.5", "HISS": "over 2.5", "r²SCAN": "over 2.5"}, "emitted_light_eV": {"HSE06": 3.98, "DD-r²SCAN": 4.36, "HISS": 4.27, "r²SCAN": 3.65}, "its_width_at_0_K_eV": {"HSE06": 0.55, "DD-r²SCAN": 0.56, "HISS": 0.58, "r²SCAN": 0.53}, "doubts_on_the_cross_section": "In HSE06 the capture releases over three times its relaxation energy, where one vibration gives far too little, and other routes usually take over. An attractive centre often captures much faster through its hydrogen-like states.", "direct_multiphonon_cross_section_at_300_K_cm²": {"HSE06": "under 1e-24", "DD-r²SCAN": "under 1e-24", "HISS": "under 1e-24", "r²SCAN": "under 1e-24"}, "in_HSE06": {"coupling_eV_per_u½Å": 0.025, "coupling_taken_at": "Mg_Hf–S_O(+2)", "Sommerfeld_factor_at_300_K": 31.0}}, "hole_capture": {"reaction": "Mg_Hf–S_O(+2) + h⁺ → Mg_Hf–S_O(+3)", "centre": "repulsive", "energy_released_eV": {"HSE06": 0.58, "DD-r²SCAN": 1.02, "HISS": 1.04, "r²SCAN": -0.04}, "barrier_rests_on_an_extended_curve_in": "r²SCAN", "barrier_on_the_curves_eV": {"HSE06": 0.05, "DD-r²SCAN": 0.0, "HISS": 0.01}, "Marcus's_barrier_eV": {"HSE06": 0.06, "DD-r²SCAN": 0.0, "HISS": 0.01, "r²SCAN": 0.24}, "absorbed_light_that_frees_the_carrier_eV": {"HSE06": 1.74, "DD-r²SCAN": 2.22, "HISS": 2.3, "r²SCAN": 0.94}, "doubts_on_the_cross_section": "A point charge overstates the repulsion of so heavy or weakly screened a carrier.", "direct_multiphonon_cross_section_at_300_K_cm²": {"HSE06": 6.8e-21, "DD-r²SCAN": 4.6e-20, "HISS": 3.7e-20, "r²SCAN": 3e-24}, "its_range_among_the_hybrids_in_decades": 0.8, "in_HSE06": {"coupling_eV_per_u½Å": 0.018, "coupling_taken_at": "Mg_Hf–S_O(+3)", "Sommerfeld_factor_at_300_K": 6.9e-06, "coefficient_at_300_K_cm³_per_s": 4.5e-14, "cross_section_cm²": {"150 K": 1.3e-22, "450 K": 4.6e-20}, "its_activation_energy_near_300_K_eV": 0.13}}, "agreement_between_methods": {"the_level_lies": {"in the gap's lower half": "HSE06, DD-r²SCAN and HISS", "outside the gap": "r²SCAN"}, "the_lower_barrier_on_the_curves_is": {"the hole's": "HSE06, DD-r²SCAN, HISS and r²SCAN"}, "the_electron's_capture_is": {"inverted": "HSE06, DD-r²SCAN, HISS and r²SCAN"}, "the_hole's_capture_is": {"not inverted": "HSE06, DD-r²SCAN, HISS and r²SCAN"}, "range_of_λ_among_the_hybrids_as_percent_of_its_mean": 13}, "atoms_in_HSE06": {"orbital_that_takes_the_carrier": "By Löwdin's projections at x = 0.5 and one k-point, which can make like atoms differ, it has 47% on S1 (mostly p), 13% on O1 (mostly p), 11% on O2 (mostly p) and 5% on Hf2 (mostly d), and 2% on the half of the atoms that is furthest from the defect.", "bonds_and_near_distances_that_change_most_Å_from_+3_to_+2": ["Hf2–S1 2.797 → 2.641", "Mg1–S1 2.469 → 2.341", "Hf4–O2 2.370 → 2.244", "O7–Mg1 2.063 → 2.177", "Hf3–O1 2.220 → 2.138", "O2–S1 1.517 → 1.598"], "columns": "atom | place at x = 0, in Å from the defect's middle | move to x = 1, in Å | moments at x = 0 and 1, in μB | Bader charges likewise", "nearest_atoms": ["Mg1 | -1.73 0.10 -0.28 | 0.15 -0.01 0.03 | 0.04 0.00 | 1.72 1.72", "S1 | 0.67 0.45 0.16 | 0.02 -0.04 0.04 | 0.46 0.00 | 1.88 1.24", "O1 | 0.95 1.63 -0.71 | 0.08 -0.01 0.00 | 0.15 0.00 | -1.37 -1.38", "O2 | 0.58 0.94 1.59 | 0.00 0.06 0.09 | 0.15 0.00 | -1.35 -1.33", "O3 | -1.97 1.49 1.03 | -0.04 -0.01 0.00 | 0.01 0.00 | -1.46 -1.45", "O4 | -1.13 -1.26 -1.54 | -0.01 -0.03 -0.02 | 0.03 0.00 | -1.43 -1.44", "O5 | -1.53 1.37 -1.77 | -0.01 -0.01 0.01 | 0.01 0.00 | -1.46 -1.45", "O6 | -1.51 -1.32 1.17 | -0.03 -0.03 0.01 | 0.01 0.00 | -1.42 -1.42", "O7 | -3.59 -0.70 0.11 | 0.01 0.02 -0.01 | 0.00 0.00 | -1.43 -1.42", "Hf1 | 2.68 -2.50 -0.61 | -0.01 0.03 0.02 | 0.01 0.00 | 2.75 2.75", "O8 | 3.47 -1.31 1.03 | 0.04 0.00 0.01 | 0.02 0.00 | -1.41 -1.42", "Hf2 | 2.35 -0.19 2.30 | -0.06 0.04 -0.07 | 0.04 0.00 | 2.70 2.69", "O9 | 1.74 -1.51 -2.20 | 0.01 -0.02 -0.02 | 0.01 0.00 | -1.37 -1.37", "O10 | 0.97 -1.58 2.73 | -0.01 -0.02 -0.01 | 0.00 0.00 | -1.36 -1.37", "Hf3 | 2.72 2.95 -0.49 | -0.01 -0.01 0.01 | 0.01 0.00 | 2.75 2.76", "Hf4 | -0.88 2.52 2.59 | 0.02 -0.03 -0.02 | 0.01 0.00 | 2.79 2.79"]}, "curves_in_HSE06": {"columns": "x | Q in u½Å | the cell's energy in eV above its own minimum, of Mg_Hf–S_O(+3) | of Mg_Hf–S_O(+2). Brackets mark a point that the curve leaves out, as one charge's electrons are changing their state there or before it, and a dash one that wasn't obtained.", "points": ["-1.77 | -4.19 | 2.603 | 6.405", "-1.30 | -3.09 | 1.403 | 4.487", "-0.86 | -2.04 | 0.604 | 2.951", "-0.42 | -1.01 | 0.145 | 1.745", "0.00 | 0.00 | 0.000 | 0.869", "0.25 | 0.59 | 0.049 | 0.491", "0.50 | 1.19 | 0.193 | 0.220", "0.75 | 1.78 | 0.424 | 0.055", "1.00 | 2.37 | 0.721 | 0.000", "1.40 | 3.32 | (1.139) | 0.143", "1.81 | 4.30 | – | 0.605", "2.23 | 5.30 | – | 1.406", "2.67 | 6.33 | – | 2.607"]}, "host_crystal": {"primitive_cell_Å": ["5.1136 0.0000 -0.0068", "0.0000 5.1816 0.0000", "-0.8647 0.0000 5.2237"], "supercell_matrix": [[-1, 2, -1], [1, 2, 1], [2, -1, -1]], "nearest_image_Å": 12.4, "means_over_directions_in_r²SCAN": {"optical_permittivity": 4.55, "static_permittivity": 17.6, "mean_longitudinal_optical_phonon_meV": 83}, "masses_of_one_band_and_valley_in_HSE06": {"electron": {"density_of_states": 1.6, "harmonic_mean": 1.3}, "hole": {"density_of_states": 3.1, "harmonic_mean": 2.7}}}, "notes_on_the_results": {"notes_with_values_in_HSE06_unless_they_name_another_method": ["In Mg_Hf–S_O(+3), Mg has left its site.", "In Mg_Hf–S_O(+3), S has left its site.", "Mg_Hf–S_O(+3) is never the lowest charge (a negative U), by at least 0.77 eV: +4 and +2 are equal at 1.35 eV from the valence band's edge.", "In Mg_Hf–S_O(+2), Mg has left its site.", "In Mg_Hf–S_O(+2), S has left its site.", "In r²SCAN the level lies outside the gap, so one of the two charges would give up its carrier to a band."]}, "run_times": ["HSE06 relaxation and search for lower electronic states in our DFT code, 3 runs (144 atoms): 30 to 31 s each on one H100.", "HSE06 in our DFT code: both charges' relaxations, the points of both curves, and the searches for lower electronic states (144 atoms): 218 s on one H100.", "HSE06 relaxation of the perfect supercell, and band edges in the primitive cell, in our DFT code (144 atoms): 19 s on one H200.", "HSE06 electron–phonon couplings with the band edges in our DFT code (144 atoms): 164 s on one H100.", "DD-r²SCAN in our DFT code: both charges' relaxations, the points of both curves, and the searches for lower electronic states (144 atoms): 296 s on one H100.", "DD-r²SCAN relaxation of the perfect supercell, and band edges in the primitive cell, in our DFT code (144 atoms): 17 s on one H200.", "HISS in our DFT code: both charges' relaxations, the points of both curves, and the searches for lower electronic states (144 atoms): 287 s on one H100.", "HISS relaxation of the perfect supercell, and band edges in the primitive cell, in our DFT code (144 atoms): 49 s on one H200.", "r²SCAN in our DFT code: both charges' relaxations, the points of both curves, and the searches for lower electronic states (144 atoms): 1,208 s on 32 vCPUs (Intel Xeon 6975P-C).", "r²SCAN relaxation of the perfect supercell, and band edges in the primitive cell, in our DFT code (144 atoms): 20 s on 32 vCPUs (AMD EPYC)."]}